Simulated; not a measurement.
{"formula": "CoAsO4", "space_group": "C2/m", "property": "refractive index and optical absorption", "method": {"name": "r²SCAN+U+rVV10 by independent particles, moved to HSE06's gap, without excitons, local fields, phonons or spin–orbit coupling", "program": "dft"}, "notes": ["Local fields would lower the index and the absorption most for light polarised perpendicular to its layers. In our tests on four layered semiconductors, that index less the one within the layers was 0.2 to 0.6 too high, so a large birefringence may be half the real one, and a small one many times too small or of the wrong sign.", "The onsets share the error of HSE06's gap. In our tests on eight compounds of Cr, Fe, Co or Ni without moments, HSE06's gap was always wider than the measured one, by 0.5 to 2.3 eV, about as much as it lay above plain r²SCAN's.", "Coordinates of k are in the reciprocal axes of the conventional cell.", "The remaining notes are on the crystal's structure and ground state.", "In a compound of low-spin Fe, Co or Ni without moments, the gap in r²SCAN+U+rVV10 can be too wide as well as too narrow."], "caution": "Some of these results are doubtful; see the notes after them.", "structure": {"cell": {"a": 10.242, "b": 2.823, "c": 4.839, "beta": 118.79}, "sites": [["Co", "2a", 0, 0, 0], ["As", "2d", 0, 0.5, 0.5], ["O", "4i", 0.1095, 0, 0.4505], ["O", "4i", 0.3972, 0, 0.0756]], "relaxed_in": "r²SCAN+U+rVV10 (U = 2.3 eV on Co)", "starting_structure": "a calculated one from the Alexandria database"}, "values": {"refractive_index_at_long_wavelengths": 2.11, "electronic_permittivity": 4.44, "refractive_index_at_589_nm": 2.16, "refractive_index_at_589_nm_by_polarisation": {"perpendicular to the bc plane": 1.91, "along b": 2.26, "along c": 2.3}, "birefringence_at_long_wavelengths": 0.357, "birefringence_at_589_nm": 0.394, "abbe_number": 26, "onset_of_direct_absorption_at_1_per_μm_eV": 4.57, "onset_above_band_gap_eV": 0.35, "onset_of_direct_absorption_at_10_per_μm_eV": 4.62, "direct_absorption_at_589_nm_per_μm": 0, "efficiency_of_an_ideal_solar_cell_0.5_μm_thick_by_direct_absorption_percent": 0.0}, "ground_state": {"method": "r²SCAN+U+rVV10", "program": "dft", "energy_above_hull_meV_per_atom": 87, "magnetic_order": "none"}, "notes_on_the_results": {"notes": ["The shift to HSE06's gap, of 1.40 eV, is probably set by d or f levels. It would then be false for the other transitions, and this spectrum far from the real one.", "Every transition is moved up by 1.40 eV, which makes the least direct gap 4.57 eV, as in HSE06. The band gap in HSE06 is 4.22 eV, and without phonons nothing is absorbed between the two.", "The transition across r²SCAN+U+rVV10's least direct gap, at a point near k = (0.45, 0, −0.52), is weak: its Kane energy 2|p|²/m is 0.17 eV, as a mean over polarisations. The first transition at that point whose mean Kane energy is 1 eV or more lies 2.21 eV higher. But absorption is strong just above that gap, so the transition across the least direct gap doesn't describe the edge.", "Some polarisation reaches 1 per μm at 4.57 eV, and at 4.69 eV all of them do, a spread of 0.12 eV. The first polarisation lies at 26° from c and the last at 52° from a, 87° apart.", "Up to 12 eV, the mean ε₂, smoothed by 0.1 eV, has peaks of 4.5 at 5.3 eV, 6.9 at 7.3 eV, 5.3 at 8.2 eV and 3.4 at 11.3 eV.", "If this gap lies between the filled and the empty d levels of Co, HSE06 may overstate it, since in pyrite it sets such levels over 1 eV farther apart than GW does (Zhang and Jiang, 2021, Front. Chem. 9, 747972). The onsets would then be too high, and the index too low.", "The remaining notes are on the crystal's structure and ground state.", "Another structure of this formula, one built by analogy with a form of RhAsO₄, in space group I4_1md, lies 68 meV per atom below the crystal."], "on_the_method": {"known_error": "In our test on pyrite, in which so large a shift was set by d levels, this method put the edge of absorption over 1 eV too high."}}, "run_times": {"this_property": ["HSE06 single point with band energies (6 atoms, 135 k-points, bands at 10 k-points): 9 s on 16 vCPUs (AMD EPYC).", "r²SCAN+U+rVV10 single point with independent-particle optics (6 atoms, 648 k-points, 324-point k-mesh for the optics, 49 bands, k·p interpolation between the k-points): 31 s on 4 vCPUs (AMD EPYC).", "r²SCAN+U+rVV10 single point with independent-particle optics (6 atoms, 648 k-points, 1 k-point for the optics, 15 empty bands): 19 s on 4 vCPUs (AMD EPYC).", "Together these used 5.7 vCPU-minutes."]}}